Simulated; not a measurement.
{"title": "On HfF₄(100), one Hf atom takes 2 HCOO in exchange for the surface's halide", "sort": "ligand exchange", "process": "A model of a step in thermal atomic layer etching. Materials and reagents are varied systematically, so this pair needn't be a known or workable etch.", "surface": "HfF₄(100). The reacting atom is one of the top Hf atoms, chosen for its low coordination. It starts with 6 F as neighbours, of which 1 F is terminal.", "notation": "Each energy is that of its equation's right side less the left, so it's negative where energy is released. What isn't in square brackets is a gas.", "series": [{"series": "On fluorides and fluorinated surfaces, a metal atom takes 2 HCOO in exchange for the surface's halide", "what_changes": "the surface", "here": "HfF₄(100)"}, {"series": "On surfaces of HfF₄, a metal atom takes 2 HCOO in exchange for the surface's halide", "what_changes": "the face or the site", "here": "HfF₄(100)"}, {"series": "On HfF₄(100), one Hf atom takes 2 of an anionic ligand in exchange for the surface's halide", "what_changes": "the ligand", "here": "HCOO"}, {"series": "On HfF₄(100), one Hf atom takes one HCOO after another", "what_changes": "their number", "here": 2}], "method": {"slab": "The slab was cut from the crystal, at r²SCAN+rVV10's lattice, as a stoichiometric and nonpolar one whose ending the learned potential PET-MAD chose. Both its sides were relaxed in r²SCAN+rVV10 before its lowest atoms were held. For this record DFT relaxed all but the 54 held atoms of the slab's 160 (Hf₃₂F₁₂₈), in a periodic cell of 12.51 by 12.51 Å at 104° (1.52 nm²) that is 32.5 Å high.", "dft": "Plane-wave PAW DFT in our DFT code, with a cutoff of 570 eV (around which the plane waves fade out), the Γ point alone, Gaussian smearing of 0.02 eV and a dipole correction. Each gas is one molecule in a box, at the same cutoff. Structures were converged on r²SCAN+rVV10's own forces, to 0.03 eV/Å unless a doubt says otherwise, by our optimiser, in which a learned potential only chooses the next point. Each energy is then a single point with a search for lower electronic states, magnetic ones included. The values in HSE06-D3(BJ), rev-vdW-DF2, RPBE and ωB97M-V are such single points on r²SCAN+rVV10's structures, and not those methods' own minima or saddles. RPBE has no dispersion term, so can put a state that dispersion binds, as it does a large adsorbed molecule, far too high.", "search": "Each changed surface was searched with the potential PET-MAD-S 1.6, learned from r²SCAN without spin, with D3(BJ) added, in 144 to 480 relaxations from random starts, short hot dynamics, ligands placed anew and hops of anions. Only forms in which every ligand is whole and bonded to the reacting atom, and no other metal atom has moved by over 1.6 Å, were counted. Those counts include a deeper search, from new starts and with more moves of anions, for the surface with 2 HCOO on its Hf atom and 2 F fewer and the surface without its Hf atom and 4 F. For the surface with 1 HCOO on its Hf atom and 1 F fewer, DFT also relaxed a form that was found from another start, or on the matching slab of Zr. The vacancy was also searched without the limit on moves, which gained 0.1 eV at most. More starts were then made from these states' forms and their relatives' (with other ligands, or more or fewer, on this slab or a like one), and most were first relaxed and ranked with a second learned potential. Such a start led DFT to the given form of [the surface with 2 HCOO on its Hf atom and 2 F fewer]. This record's counts and times leave out that ranking, and the starts that weren't kept. Molecules' shapes and spins were searched with the learned potential OrbMol-v2. DFT relaxed the lowest one or few of each, and its own lowest is given. A lower form may exist.", "crystal": "The bulk crystal is HfF₄ in the space group C2/c, relaxed in r²SCAN+rVV10, with a 3×3×4 mesh of k-points."}, "known_errors": ["This sort missed our check against the temperatures at which chlorosilanes and TiCl₄ begin to etch fluoride powders, which tests only an order. Over 17 cases, the energy of an atom's whole removal from one flat face in r²SCAN+rVV10 put 28 of 38 like pairs (74%) in the measured order, where the mark was 75% and chance gives 50%. Those cases rest on seven slabs, and no other ligand or sort of surface was tested.", "A search with twice the effort and another seed led DFT to a form of one of the changed surfaces over 0.1 eV lower in 11 of 46 repeated cases (by up to 1.33 eV). Those repeats were made without any deeper search. On halides, slabs with 1.5 to 2.1 times the atoms changed 12 cases' energies by 0.076 eV on average (2.1% of their mean size), and by at most 0.22. VASP, on the same structures and where it found the same total moments, changed 26 cases' energies by 0.035 eV on average (1.3% of their mean size), and by at most 0.18. A finer k-mesh changed 24 cases' energies by 0.007 eV on average (0.2% of their mean size), and by at most 0.08.", "With two or more ligands on the atom, one search alone can miss a far lower form. ", "Molecules and crystals passed our check of the changes between like cases, against measured or tabulated enthalpies, which include the vibrations that these energies lack. r²SCAN+rVV10's mean errors, with their shares of the enthalpies' mean size, were 0.17 eV (5%) for 19 sublimations of halides, 0.10 eV (9%) for 13 gaseous dimers and adducts, 0.31 eV (33%) for 9 gas reactions that each exchange two to four F for Cl (half of it from InF₃ alone) and 0.33 eV (35%) for 4 reactions that form gaseous acetylacetonates. In the first two groups its values mostly lie above the enthalpies. On r²SCAN+rVV10's structures the four shares were 4, 8, 50 and 52% in HSE06-D3(BJ); 11, 10, 39 and 46% in rev-vdW-DF2; 43, 42, 41 and 53% in RPBE; 4, 5, 35 and 24% in ωB97M-V.", "Energies are electronic ones, extrapolated to no smearing, with no zero-point, thermal or entropy terms and no spin–orbit coupling. They hold for this slab and coverage, and the slab's size wasn't varied for this case.", "These are differences between minima. No barrier was calculated, nor any decomposition of the ligands, and each gas is the one written molecule, though some would condense or form larger ones."], "values": [{"quantity": "energy to take up the last ligand from its acid", "definition": "[the surface with 1 HCOO on its Hf atom and 1 F fewer] + HCOOH → [the surface with 2 HCOO on its Hf atom and 2 F fewer] + HF", "eV": {"r²SCAN+rVV10": -0.31, "HSE06-D3(BJ)": -0.27, "rev-vdW-DF2": -0.1, "RPBE": 0.5, "ωB97M-V": -0.38}, "agreement": "The 4 methods with dispersion agree on the sign, and span 0.28 eV, or 90% of r²SCAN+rVV10's value. RPBE, without dispersion, has the opposite sign to r²SCAN+rVV10."}, {"quantity": "energy for the atom to leave with its ligands", "definition": "[the surface with 2 HCOO on its Hf atom and 2 F fewer] → [the surface without its Hf atom and 4 F] + HfF₂(HCOO)₂", "eV": {"r²SCAN+rVV10": 4.86, "HSE06-D3(BJ)": 4.39, "rev-vdW-DF2": 3.65, "RPBE": 0.87, "ωB97M-V": 4.92}, "agreement": "The 4 methods with dispersion agree on the sign, and span 1.27 eV, or 26% of r²SCAN+rVV10's value. RPBE, without dispersion, has the same sign as r²SCAN+rVV10."}, {"quantity": "energy for the atom to leave as its plain halide", "definition": "[the starting surface] → [the surface without its Hf atom and 4 F] + HfF₄", "eV": {"r²SCAN+rVV10": 3.65, "HSE06-D3(BJ)": 3.23, "rev-vdW-DF2": 2.69, "RPBE": 0.81, "ωB97M-V": 3.69}, "agreement": "The 4 methods with dispersion agree on the sign, and span 1.00 eV, or 27% of r²SCAN+rVV10's value. RPBE, without dispersion, has the same sign as r²SCAN+rVV10."}, {"quantity": "energy of the whole removal from this site", "definition": "[the starting surface] + 2 HCOOH → [the surface without its Hf atom and 4 F] + HfF₂(HCOO)₂ + 2 HF", "eV": {"r²SCAN+rVV10": 3.94, "HSE06-D3(BJ)": 3.57, "rev-vdW-DF2": 3.14, "RPBE": 1.59, "ωB97M-V": 3.9}, "agreement": "The 4 methods with dispersion agree on the sign, and span 0.80 eV, or 20% of r²SCAN+rVV10's value. RPBE, without dispersion, has the same sign as r²SCAN+rVV10."}, {"quantity": "energy of the whole removal from the bulk crystal", "definition": "[one Hf atom's share of the bulk crystal] + 2 HCOOH → HfF₂(HCOO)₂ + 2 HF", "eV": {"r²SCAN+rVV10": 3.01, "HSE06-D3(BJ)": 2.72, "rev-vdW-DF2": 2.42, "RPBE": 1.27, "ωB97M-V": 2.99}, "agreement": "The 4 methods with dispersion agree on the sign, and span 0.59 eV, or 20% of r²SCAN+rVV10's value. RPBE, without dispersion, has the same sign as r²SCAN+rVV10."}], "states": {"about": "All of these are r²SCAN+rVV10's, unless a key names another method. An atom's number is its place in the cell, and a bonded neighbour is any atom within about 1.3 times the sum of the covalent radii. A slab's gap and edges are those of the whole thin slab at its k-points, surface states and underside included, so they aren't the material's own. Where a molecule has no bound empty level, its LUMO is a state of its box. The dipole is the whole cell's, and is positive where its positive end is on top. Numbers differ from state to state. Positions are those of the reacting atom, its ligands and their bonded neighbours, or of the atoms around a vacancy, with the vacuum along +z.", "each": [{"state": "the starting surface", "formula": "Hf₃₂F₁₂₈", "bonded_neighbours_Å": {"Hf30": "F148 1.87, F128 2.01, F134 2.02, F117 2.02, F139 2.04, F109 2.11"}, "bonds_that_tie_it_to_the_surface_Å": {"Hf30": [2.01, 2.02, 2.02, 2.04, 2.11]}, "bader_charges_e": {"Hf30": 2.91}, "gap_eV": {"r²SCAN+rVV10": 6.05, "HSE06-D3(BJ)": 7.61}, "band_edges_from_the_vacuum_eV": {"r²SCAN+rVV10": {"highest_filled": -10.83, "lowest_empty": -4.78}, "HSE06-D3(BJ)": {"highest_filled": -11.99, "lowest_empty": -4.38}}, "dipole_e_Å": 0.0, "positions_Å": "Hf30 4.20 6.51 17.83; F109 5.38 6.00 16.17; F117 4.10 4.52 18.15; F128 5.95 7.34 18.35; F134 3.69 8.34 17.14; F139 2.76 6.08 16.46; F148 3.32 6.80 19.46"}, {"state": "the surface with 1 HCOO on its Hf atom and 1 F fewer", "formula": "Hf₃₂CHO₂F₁₂₇", "other_starts_relaxed_by_dft_lie_higher_by_eV": [0.08, 0.35, 0.4, 0.55], "bonded_neighbours_Å": {"Hf30": "F147 1.87, F117 2.08, F134 2.09, F128 2.10, F109 2.11, F139 2.11, O160 2.14"}, "bonds_that_tie_it_to_the_surface_Å": {"Hf30": [2.08, 2.09, 2.1, 2.11, 2.11]}, "ligands'_bonds_to_metal_atoms_Å": ["HCOO: O160–Hf30 2.14, O162–Hf21 2.10"], "rise_from_its_starting_place_Å": 0.01, "bader_charges_e": {"Hf30": 2.92, "O160": -1.27, "O162": -1.26, "sum over the ligands": -0.66}, "gap_eV": {"r²SCAN+rVV10": 5.19, "HSE06-D3(BJ)": 6.6}, "dipole_e_Å": 0.22}, {"state": "the surface with 2 HCOO on its Hf atom and 2 F fewer", "formula": "Hf₃₂C₂H₂O₄F₁₂₆", "other_starts_relaxed_by_dft_lie_higher_by_eV": [0.16, 0.17, 0.28, 0.4], "bonded_neighbours_Å": {"Hf30": "F109 2.03, F134 2.04, F128 2.07, F117 2.07, F139 2.08, O163 2.06, O161 2.10"}, "bonds_that_tie_it_to_the_surface_Å": {"Hf30": [2.03, 2.04, 2.07, 2.07, 2.08]}, "ligands'_bonds_to_metal_atoms_Å": ["HCOO: O159–Hf21 2.16, O161–Hf30 2.10", "HCOO: O163–Hf30 2.06, O165–Hf24 2.19"], "rise_from_its_starting_place_Å": -0.06, "bader_charges_e": {"Hf30": 2.92, "O159": -1.26, "O161": -1.27, "O163": -1.26, "O165": -1.26, "sum over the ligands": -1.33}, "gap_eV": {"r²SCAN+rVV10": 5.31, "HSE06-D3(BJ)": 6.72}, "band_edges_from_the_vacuum_eV": {"r²SCAN+rVV10": {"highest_filled": -9.39, "lowest_empty": -4.09}, "HSE06-D3(BJ)": {"highest_filled": -10.37, "lowest_empty": -3.65}}, "dipole_e_Å": 0.6, "positions_Å": "Hf21 7.63 8.68 17.86; Hf24 2.95 2.76 17.84; Hf30 4.30 6.53 17.77; F109 5.46 6.06 16.18; F117 4.17 4.47 17.84; F128 5.63 8.11 17.79; F134 3.32 8.26 17.26; F139 2.89 6.04 16.31; O159 7.80 6.75 18.82; C160 6.98 6.02 19.41; O161 5.74 5.96 19.18; H162 7.37 5.34 20.18; O163 2.78 6.33 19.15; C164 1.90 5.44 19.40; O165 1.81 4.32 18.87; H166 1.14 5.72 20.14"}, {"state": "HCOOH", "formula": "CH₂O₂", "bonded_neighbours_Å": {"H1": "O2 0.97"}, "bader_charges_e": {"H1": 0.59, "O4": -1.21}}, {"state": "HF", "formula": "HF", "bonded_neighbours_Å": {"H1": "F2 0.92"}, "bader_charges_e": {"H1": 0.72, "F2": -0.72}}, {"state": "the surface without its Hf atom and 4 F", "formula": "Hf₃₁F₁₂₄", "other_starts_relaxed_by_dft_lie_higher_by_eV": [0.05, 0.13, 0.31], "bonded_neighbours_Å": {"F136": "Hf30 1.91", "F115": "Hf24 1.88", "Hf21": "F126 1.88, F138 1.89, F108 2.01, F109 2.11, F125 2.13, F112 2.14", "Hf24": "F115 1.88, F140 1.89, F141 2.03, F116 2.07, F121 2.11, F130 2.13", "Hf29": "F143 1.86, F129 2.03, F123 2.05, F128 2.06, F127 2.06, F137 2.08", "Hf22": "F52 2.02, F50 2.03, F112 2.04, F53 2.04, F45 2.08, F118 2.08, F111 2.09", "F126": "Hf21 1.88", "Hf25": "F139 1.88, F131 1.91, F122 2.13, F141 2.14, F117 2.15, F114 2.16, F108 2.20"}, "gap_eV": {"r²SCAN+rVV10": 5.8, "HSE06-D3(BJ)": 7.39}, "dipole_e_Å": -0.1, "positions_Å": "Hf21 -1.84 -3.47 17.81; Hf22 -2.16 -6.42 15.01; Hf24 2.93 2.53 17.92; Hf25 -0.41 0.39 17.89; Hf29 2.57 10.26 16.90; F115 2.97 4.06 19.01; F126 -1.27 -4.56 19.22; F136 2.88 6.15 16.21"}, {"state": "HfF₂(HCOO)₂", "formula": "HfC₂H₂O₄F₂", "other_starts_relaxed_by_dft_lie_higher_by_eV": [0.1], "bonded_neighbours_Å": {"Hf1": "F2 1.89, F3 1.89, O6 2.14, O8 2.14, O10 2.26, O4 2.26, C9 2.54, C5 2.54"}, "bader_charges_e": {"Hf1": 2.78, "F2": -0.69, "F3": -0.69, "O4": -1.24, "O6": -1.24, "O8": -1.24, "O10": -1.24}, "homo_lumo_gap_eV": {"r²SCAN+rVV10": 5.94, "HSE06-D3(BJ)": 7.36}, "positions_Å": "Hf1 8.86 7.52 7.85; F2 9.52 6.79 9.46; F3 8.07 6.04 6.98; O4 7.69 9.00 6.60; C5 7.00 9.24 7.62; O6 7.26 8.62 8.72; H7 6.19 9.97 7.60; O8 10.55 7.68 6.54; C9 10.91 8.80 7.05; O10 10.24 9.31 7.98; H11 11.80 9.31 6.65"}, {"state": "HfF₄", "formula": "HfF₄", "bonded_neighbours_Å": {"Hf1": "F5 1.89, F2 1.89, F4 1.89, F3 1.89"}, "bader_charges_e": {"Hf1": 2.78, "F5": -0.69}}]}, "run_times": ["r²SCAN+rVV10 relaxation in our DFT code, with the learned potential PET-MAD choosing the steps, 19 runs (155 to 166 atoms): 59 to 254 s each on 16 vCPUs (AMD EPYC, AMD EPYC 9755, Intel Xeon).", "r²SCAN+rVV10 single point in our DFT code, with a search for lower electronic states, 19 runs (155 to 166 atoms): 144 to 580 s each on 16 vCPUs (AMD EPYC, AMD EPYC 9755, Intel Xeon).", "search for low forms with the learned potential PET-MAD and D3(BJ), 5 runs (155 to 166 atoms): 1,721 to 5,680 s each on 16 vCPUs (AMD EPYC, Intel Xeon).", "search for low forms with the learned potential PET-MAD and D3(BJ), 3 runs (155 to 160 atoms): 2,916 to 3,122 s each on 32 vCPUs (AMD EPYC).", "rev-vdW-DF2 single point in our DFT code, with a search for lower electronic states, 5 runs (155 to 166 atoms): 68 to 254 s each on 16 vCPUs (AMD EPYC, AMD EPYC 9755, Intel Xeon).", "RPBE single point in our DFT code, with a search for lower electronic states, 5 runs (155 to 166 atoms): 55 to 223 s each on 16 vCPUs (AMD EPYC, AMD EPYC 9755, Intel Xeon).", "HSE06-D3(BJ) single point in our DFT code, with a search for lower electronic states, 2 runs (155 to 160 atoms): 26 to 29 s each on one H200.", "ωB97M-V single point in our DFT code, with a search for lower electronic states, 2 runs (155 to 160 atoms): 72 to 75 s each on one H200.", "HSE06-D3(BJ) single point in our DFT code, with a search for lower electronic states, 3 runs (155 to 166 atoms): 26 to 30 s each on one H100.", "ωB97M-V single point in our DFT code, with a search for lower electronic states, 3 runs (155 to 166 atoms): 77 to 91 s each on one H100.", "search for a molecule's low forms with the learned potential OrbMol-v2, 4 runs (2 to 11 atoms): 11 to 26 s each on 8 vCPUs (AMD EPYC, Intel Xeon).", "r²SCAN+rVV10 relaxation of a molecule in our DFT code, with the learned potential OrbMol-v2 choosing the steps, 5 runs (2 to 11 atoms): 12 to 51 s each on 16 vCPUs (AMD EPYC, Intel Xeon).", "r²SCAN+rVV10 single point of a molecule in our DFT code, with a search for lower electronic states, 5 runs (2 to 11 atoms): 32 to 125 s each on 8 vCPUs (AMD EPYC).", "rev-vdW-DF2 single point of a molecule in our DFT code, with a search for lower electronic states, 4 runs (2 to 11 atoms): 18 to 75 s each on 8 vCPUs (AMD EPYC).", "RPBE single point of a molecule in our DFT code, with a search for lower electronic states, 4 runs (2 to 11 atoms): 9 to 46 s each on 8 vCPUs (AMD EPYC).", "HSE06-D3(BJ) single point of a molecule in our DFT code, with a search for lower electronic states, 2 runs (2 to 5 atoms): 19 to 28 s each on 8 vCPUs (AMD EPYC).", "ωB97M-V single point of a molecule in our DFT code, with a search for lower electronic states, 2 runs (2 to 5 atoms): 66 to 72 s each on 8 vCPUs (AMD EPYC).", "HSE06-D3(BJ) single point of a molecule in our DFT code, with a search for lower electronic states, 2 runs (5 to 11 atoms): 11 to 15 s each on one H200.", "ωB97M-V single point of a molecule in our DFT code, with a search for lower electronic states (11 atoms): 26 s on one H200.", "ωB97M-V single point of a molecule in our DFT code, with a search for lower electronic states (5 atoms): 17 s on one H100.", "r²SCAN+rVV10 single point of the bulk crystal in our DFT code, with a search for lower electronic states (30 atoms): 32 s on 16 vCPUs (AMD EPYC).", "rev-vdW-DF2 single point of the bulk crystal in our DFT code, with a search for lower electronic states (30 atoms): 13 s on 16 vCPUs (AMD EPYC).", "RPBE single point of the bulk crystal in our DFT code, with a search for lower electronic states (30 atoms): 12 s on 16 vCPUs (AMD EPYC).", "HSE06-D3(BJ) single point of the bulk crystal in our DFT code, with a search for lower electronic states (30 atoms): 26 s on one H200.", "ωB97M-V single point of the bulk crystal in our DFT code, with a search for lower electronic states (30 atoms): 43 s on one H200."]}